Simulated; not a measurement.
{"formula": "NaMnVO4", "space_group": "Pnma", "property": "band gap and magnetic moments under pressure", "method": {"name": "r²SCAN+U (U = 1.7 eV on Mn and 1 eV on V), from cells of slightly less and more volume with the shape and atoms relaxed, at 0 K", "program": "dft", "known_error": "In our tests of r²SCAN on nine mostly stiff crystals without moments, the gap's dE/d ln V was on average 1.0 eV from the measured one and its dE/dP 7 meV per GPa, though a soft crystal's error per GPa can be many times that, and those tests say nothing of a magnet's slopes."}, "notes": ["The remaining notes are on the crystal's structure and ground state.", "In our tests on oxides of divalent Mn or Ni, the gap in r²SCAN with a U was mostly too narrow, by up to 1.8 eV.", "r²SCAN+U can choose the wrong magnetic order, or give one to a crystal that really has none."], "structure": {"cell": {"a": 9.549, "b": 6.856, "c": 5.29}, "sites": [["Na", "4c", 0.1472, 0.25, 0.4859], ["Mn", "4a", 0, 0, 0], ["V", "4c", 0.3199, 0.25, 0.9801], ["O", "4c", 0.1375, 0.25, 0.9396], ["O", "4c", 0.3774, 0.25, 0.2911], ["O", "8d", 0.1149, 0.5535, 0.3265]], "relaxed_in": "r²SCAN+U (U = 1.7 eV on Mn and 1 eV on V)", "starting_structure": "a measured one from the Crystallography Open Database"}, "values": {"gap_slope_with_pressure_meV_per_GPa": -41.9, "gap_slope_with_log_volume_eV": 3.59, "least_direct_gap_slope_with_log_volume_eV": 3.7, "log_moment_slope_with_log_volume": 0.1, "hydrostatic_bulk_modulus_GPa": 85.6}, "ground_state": {"method": "r²SCAN+U", "program": "dft", "energy_above_hull_meV_per_atom": 0, "band_gap_eV": 2.55, "magnetic_order": "antiferromagnetic"}, "notes_on_the_results": {"notes": ["With 2% less and more volume (steps of 0.02 in ln V), and the shape and atoms relaxed, in the same magnetic order, the pressure changes by +1.81 and −1.62 GPa, which is a bulk modulus of 85.6 GPa. Each 1% of volume changes a by 0.29%, b by 0.39% and c by 0.32%.", "The r²SCAN+U gap changes by −73 meV when squeezed and by +71 meV when stretched, so dE/d ln V is 3.59 eV and dE/dP is −41.9 meV per GPa.", "The least direct gap changes by −75 meV when squeezed and by +73 meV when stretched, so its dE/d ln V is 3.70 eV and its dE/dP is −43.2 meV per GPa.", "The integral of the spin density's size, which is 0.70 μB per atom, changes by −0.20% when squeezed and by +0.19% when stretched, so d ln m/d ln V is 0.10."]}, "run_times": {"this_property": ["r²SCAN+U relaxation in a fixed cell, 6 runs (56 atoms, 60 k-points, spin-polarised): from 1.8 min (2 steps) to 4.2 min (5 steps) on 16 vCPUs (AMD EPYC), summing to 19 min.", "r²SCAN+U single point with band energies, 3 runs (56 atoms, 60 k-points, spin-polarised): from 89 s (bands at 20 k-points) to 2.6 min (bands at 69 k-points) on 16 vCPUs (AMD EPYC), summing to 5.6 min.", "Together these used 6.7 vCPU-hours."]}}